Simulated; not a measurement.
{"series": "Ions by the loss of Me from MMe2(OEt), in the gas", "what_changes": "the central atom, M", "about": "These values are gathered from the members' own records, and the series may have further members that aren't given here. A pair of members is compared in the methods that have both. The methods disagree on it if two put it in opposite orders, each by more than any stated margin, and it's otherwise too close to tell if one is within that margin. Signs are counted likewise. A percentage is null where the mean size is within the margin. Agreement between methods doesn't show that they're right.", "quantities": [{"quantity": "the threshold at 0 K of dissociative attachment, with the electron on what is lost, in eV", "methods_and_checks": ["A threshold is the least energy that an electron has to bring for the parts at rest, with no barrier or resonance calculated, and a negative one means that the step gives out energy. Single points in PySCF, in a triple-zeta basis with diffuse functions (quadruple zeta for CCSD(T)), on ωB97X-D3(BJ) structures, with a shared spin–orbit shift and, unless the value is vertical, zero-point energy. A member may never have been made. Each ion has the lowest form that any start reached. Other isomers weren't searched for, and may lie lower. Thresholds of attachment aren't checked against measurements."], "members": [{"member": "e⁻ + BMe2(OEt) → BMe(OEt) + CH3⁻", "ωB97M-V": 4.39, "PBE0-D3(BJ)": 4.31, "r²SCAN-D4": 4.15, "B2GP-PLYP-D3(BJ)": 4.31, "CCSD(T)": 4.29}, {"member": "e⁻ + AlMe2(OEt) → AlMe(OEt) + CH3⁻", "ωB97M-V": 3.57, "PBE0-D3(BJ)": 3.44, "r²SCAN-D4": 3.37, "B2GP-PLYP-D3(BJ)": 3.49, "CCSD(T)": 3.47}, {"member": "e⁻ + GaMe2(OEt) → GaMe(OEt) + CH3⁻", "ωB97M-V": 3.15, "PBE0-D3(BJ)": 3.16, "r²SCAN-D4": 3.05, "B2GP-PLYP-D3(BJ)": 3.19, "CCSD(T)": 3.18}, {"member": "e⁻ + SiMe2(OEt) → SiMe(OEt) + CH3⁻", "ωB97M-V": 2.02, "PBE0-D3(BJ)": 2.4, "r²SCAN-D4": 2.42, "B2GP-PLYP-D3(BJ)": 2.23, "CCSD(T)": 2.1}], "agreement": {"margin": 0.05, "all methods": {"on_each_member's_sign": {"agree": 4, "disagree": 0}, "on_each_pair's_order": {"agree": 6, "disagree": 0}}, "PBE0-D3(BJ) against ωB97M-V": {"on_each_member's_sign": {"agree": 4, "disagree": 0}, "on_each_pair's_order": {"agree": 6, "disagree": 0}, "mean_difference": 0.045, "mean_absolute_difference_as_percent_of_the_mean_size": 4.6, "mean_absolute_difference_in_changes_between_members_as_percent_of_their_mean_size": 21.5}, "r²SCAN-D4 against ωB97M-V": {"on_each_member's_sign": {"agree": 4, "disagree": 0}, "on_each_pair's_order": {"agree": 6, "disagree": 0}, "mean_difference": -0.035, "mean_absolute_difference_as_percent_of_the_mean_size": 7.2, "mean_absolute_difference_in_changes_between_members_as_percent_of_their_mean_size": 26.8}, "B2GP-PLYP-D3(BJ) against ωB97M-V": {"on_each_member's_sign": {"agree": 4, "disagree": 0}, "on_each_pair's_order": {"agree": 6, "disagree": 0}, "mean_difference": 0.0225, "mean_absolute_difference_as_percent_of_the_mean_size": 3.1, "mean_absolute_difference_in_changes_between_members_as_percent_of_their_mean_size": 13.1}, "CCSD(T) against ωB97M-V": {"on_each_member's_sign": {"agree": 4, "disagree": 0}, "on_each_pair's_order": {"agree": 6, "disagree": 0}, "mean_difference": -0.0225, "mean_absolute_difference_as_percent_of_the_mean_size": 2.4, "mean_absolute_difference_in_changes_between_members_as_percent_of_their_mean_size": 8.9}}}, {"quantity": "the threshold at 0 K of dissociative ionisation, in eV", "methods_and_checks": ["A threshold is the least energy that an electron has to bring for the parts at rest, with no barrier or resonance calculated, and a negative one means that the step gives out energy. Single points in PySCF, in a triple-zeta basis with diffuse functions (quadruple zeta for CCSD(T)), on ωB97X-D3(BJ) structures, with a shared spin–orbit shift and, unless the value is vertical, zero-point energy. A member may never have been made. Each ion has the lowest form that any start reached. Other isomers weren't searched for, and may lie lower. The check that follows covers only the members that are marked as within it. On 16 measured thresholds of dissociative ionisation (of halomethanes, three hydrides and three carbonyls), ωB97M-V is off by a mean of 0.25 eV (2.1%), which passes the limit of 3% that was set beforehand, as do its trends."], "members": [{"member": "e⁻ + BMe2(OEt) → BMe(OEt)⁺ + CH3 + 2 e⁻", "ωB97M-V": 9.86, "PBE0-D3(BJ)": 9.88, "r²SCAN-D4": 9.72, "B2GP-PLYP-D3(BJ)": 9.76, "CCSD(T)": 9.93}, {"member": "e⁻ + AlMe2(OEt) → AlMe(OEt)⁺ + CH3 + 2 e⁻", "ωB97M-V": 9.81, "PBE0-D3(BJ)": 9.77, "r²SCAN-D4": 9.69, "B2GP-PLYP-D3(BJ)": 9.7, "CCSD(T)": 9.84}, {"member": "e⁻ + GaMe2(OEt) → GaMe(OEt)⁺ + CH3 + 2 e⁻", "ωB97M-V": 9.6, "PBE0-D3(BJ)": 9.51, "r²SCAN-D4": 9.42, "B2GP-PLYP-D3(BJ)": 9.51, "CCSD(T)": 9.68}, {"member": "e⁻ + SiMe2(OEt) → SiMe(OEt)⁺ + CH3 + 2 e⁻", "ωB97M-V": 9.91, "PBE0-D3(BJ)": 9.98, "r²SCAN-D4": 9.83, "B2GP-PLYP-D3(BJ)": 9.88, "CCSD(T)": 10.04}], "agreement": {"margin": 0.05, "all methods": {"on_each_member's_sign": {"agree": 4, "disagree": 0}, "on_each_pair's_order": {"agree": 4, "disagree": 0, "too_close_to_tell": 2}}, "PBE0-D3(BJ) against ωB97M-V": {"on_each_member's_sign": {"agree": 4, "disagree": 0}, "on_each_pair's_order": {"agree": 4, "disagree": 0, "too_close_to_tell": 2}, "mean_difference": -0.01, "mean_absolute_difference_as_percent_of_the_mean_size": 0.6, "mean_absolute_difference_in_changes_between_members_as_percent_of_their_mean_size": 55.1}, "r²SCAN-D4 against ωB97M-V": {"on_each_member's_sign": {"agree": 4, "disagree": 0}, "on_each_pair's_order": {"agree": 4, "disagree": 0, "too_close_to_tell": 2}, "mean_difference": -0.13, "mean_absolute_difference_as_percent_of_the_mean_size": 1.3, "mean_absolute_difference_in_changes_between_members_as_percent_of_their_mean_size": 32.7}, "B2GP-PLYP-D3(BJ) against ωB97M-V": {"on_each_member's_sign": {"agree": 4, "disagree": 0}, "on_each_pair's_order": {"agree": 4, "disagree": 0, "too_close_to_tell": 2}, "mean_difference": -0.0825, "mean_absolute_difference_as_percent_of_the_mean_size": 0.8, "mean_absolute_difference_in_changes_between_members_as_percent_of_their_mean_size": 25.5}, "CCSD(T) against ωB97M-V": {"on_each_member's_sign": {"agree": 4, "disagree": 0}, "on_each_pair's_order": {"agree": 4, "disagree": 0, "too_close_to_tell": 2}, "mean_difference": 0.0775, "mean_absolute_difference_as_percent_of_the_mean_size": 0.8, "mean_absolute_difference_in_changes_between_members_as_percent_of_their_mean_size": 31.6}}}, {"quantity": "the threshold at 0 K of dissociative attachment, with the electron on what remains, in eV", "methods_and_checks": ["A threshold is the least energy that an electron has to bring for the parts at rest, with no barrier or resonance calculated, and a negative one means that the step gives out energy. Single points in PySCF, in a triple-zeta basis with diffuse functions (quadruple zeta for CCSD(T)), on ωB97X-D3(BJ) structures, with a shared spin–orbit shift and, unless the value is vertical, zero-point energy. A member may never have been made. Each ion has the lowest form that any start reached. Other isomers weren't searched for, and may lie lower. Thresholds of attachment aren't checked against measurements."], "members": [{"member": "e⁻ + BMe2(OEt) → BMe(OEt)⁻ + CH3", "ωB97M-V": 4.24, "PBE0-D3(BJ)": 4.23, "r²SCAN-D4": 4.05, "B2GP-PLYP-D3(BJ)": 4.21, "CCSD(T)": 4.11}, {"member": "e⁻ + AlMe2(OEt) → AlMe(OEt)⁻ + CH3", "ωB97M-V": 2.45, "PBE0-D3(BJ)": 2.36, "r²SCAN-D4": 2.28, "B2GP-PLYP-D3(BJ)": 2.42, "CCSD(T)": 2.34}, {"member": "e⁻ + GaMe2(OEt) → GaMe(OEt)⁻ + CH3", "ωB97M-V": 1.71, "PBE0-D3(BJ)": 1.71, "r²SCAN-D4": 1.55, "B2GP-PLYP-D3(BJ)": 1.73, "CCSD(T)": 1.72}, {"member": "e⁻ + SiMe2(OEt) → SiMe(OEt)⁻ + CH3", "ωB97M-V": 2.09, "PBE0-D3(BJ)": 2.11, "r²SCAN-D4": 2.0, "B2GP-PLYP-D3(BJ)": 2.13, "CCSD(T)": 2.06}], "agreement": {"margin": 0.05, "all methods": {"on_each_member's_sign": {"agree": 4, "disagree": 0}, "on_each_pair's_order": {"agree": 6, "disagree": 0}}, "PBE0-D3(BJ) against ωB97M-V": {"on_each_member's_sign": {"agree": 4, "disagree": 0}, "on_each_pair's_order": {"agree": 6, "disagree": 0}, "mean_difference": -0.02, "mean_absolute_difference_as_percent_of_the_mean_size": 1.1, "mean_absolute_difference_in_changes_between_members_as_percent_of_their_mean_size": 4.3}, "r²SCAN-D4 against ωB97M-V": {"on_each_member's_sign": {"agree": 4, "disagree": 0}, "on_each_pair's_order": {"agree": 6, "disagree": 0}, "mean_difference": -0.153, "mean_absolute_difference_as_percent_of_the_mean_size": 5.8, "mean_absolute_difference_in_changes_between_members_as_percent_of_their_mean_size": 3.9}, "B2GP-PLYP-D3(BJ) against ωB97M-V": {"on_each_member's_sign": {"agree": 4, "disagree": 0}, "on_each_pair's_order": {"agree": 6, "disagree": 0}, "mean_difference": 0.0, "mean_absolute_difference_as_percent_of_the_mean_size": 1.1, "mean_absolute_difference_in_changes_between_members_as_percent_of_their_mean_size": 3.3}, "CCSD(T) against ωB97M-V": {"on_each_member's_sign": {"agree": 4, "disagree": 0}, "on_each_pair's_order": {"agree": 6, "disagree": 0}, "mean_difference": -0.065, "mean_absolute_difference_as_percent_of_the_mean_size": 2.7, "mean_absolute_difference_in_changes_between_members_as_percent_of_their_mean_size": 6.3}}}]}